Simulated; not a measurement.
{"formula": "C4H12Cu3N20", "space_group": "P-1", "property": "relaxed structure and formation energy", "method": {"name": "r²SCAN+rVV10", "program": "dft", "known_error": "On molecular and organic crystals with hydrogen in our tests, none with a Hubbard U, it put 14 formation energies 0.1 eV per atom below their measured enthalpies, and made volumes 5% too small, on average. Its competing phases and elements may have used any of our builds. Put on one zero, their energies agreed within 0.13 meV per atom in nine of ten, but about one magnetic run in fifty ended in another state."}, "notes": ["The hull is built from a list of measured and predicted phases of these elements, in the same method. Most of those were relaxed by a learned potential and then loosely by DFT, which in a few left the potential's cell as it was.", "In our tests the cohesive energies of 22 transition metals missed by 0.4 eV per atom on average, and a compound carries its elements' errors in proportion.", "The formation energy leaves out zero-point energy, which matters with so much hydrogen, and in our tests those of compounds rich in N–H bonds lay 0.06 to 0.19 eV per atom below their measured enthalpies.", "An organic compound can lie far above the hull and still keep, since its bonds change only over high barriers.", "The groups are judged by their atoms' distances, and leave out bonds to metals.", "A label such as Cu1 counts that element's sites, in the structure's order.", "The formation energy is relative to fcc Cu, graphite, N₂ molecules and H₂ molecules.", "Our list of phases has no other structure of this formula, so none was compared.", "r²SCAN makes azides too stable beside N₂. In our tests without dispersion, 11 metal azides all came out below their measured formation enthalpies (Gray and Waddington, 1956, Proc. R. Soc. Lond. A 235, 106), by 0.5 to 1.1 eV for each N₃ group. So an azide can seem stable though the real one would release energy by giving off N₂.", "Its gap is called direct or indirect in the zone of the magnetic cell, which is twice as large as the crystal's primitive cell and folds its bands.", "Without a U, the gap in r²SCAN+rVV10 of a compound with moments on an open d shell can be several times too narrow.", "r²SCAN+rVV10 can choose the wrong magnetic order, or give one to a crystal that really has none."], "caution": "Some of these results are doubtful; see the notes after them.", "structure": {"cell": {"a": 8.272, "b": 10.148, "c": 10.852, "alpha": 99.62, "beta": 101.45, "gamma": 111.11}, "sites": [["Cu", "2i", 0.0531, 0.2165, 0.2011], ["Cu", "2i", 0.1112, 0.8976, 0.5722], ["Cu", "2i", 0.2703, 0.0758, 0.3841], ["C", "2i", 0.1022, 0.5126, 0.2183], ["C", "2i", 0.2186, 0.6531, 0.8541], ["C", "2i", 0.2848, 0.5165, 0.2809], ["C", "2i", 0.3462, 0.3841, 0.0985], ["N", "2i", 0.038, 0.6219, 0.7718], ["N", "2i", 0.0517, 0.9113, 0.3887], ["N", "2i", 0.0654, 0.1802, 0.704], ["N", "2i", 0.075, 0.8608, 0.0231], ["N", "2i", 0.12, 0.9637, 0.1073], ["N", "2i", 0.136, 0.2384, 0.4378], ["N", "2i", 0.1703, 0.0708, 0.1955], ["N", "2i", 0.1786, 0.265, 0.791], ["N", "2i", 0.1642, 0.9248, 0.7642], ["N", "2i", 0.1994, 0.7108, 0.5346], ["N", "2i", 0.2213, 0.3453, 0.5277], ["N", "2i", 0.2935, 0.3787, 0.2197], ["N", "2i", 0.2981, 0.0141, 0.8471], ["N", "2i", 0.3073, 0.4494, 0.611], ["N", "2i", 0.3384, 0.0648, 0.574], ["N", "2i", 0.3539, 0.7392, 0.5665], ["N", "2i", 0.3684, 0.8762, 0.2956], ["N", "2i", 0.4241, 0.0978, 0.9262], ["N", "2i", 0.4927, 0.2421, 0.4008], ["N", "2i", 0.4883, 0.0945, 0.6407], ["H", "2i", 0.0434, 0.6101, 0.6774], ["H", "2i", 0.0843, 0.5076, 0.1148], ["H", "2i", 0.0872, 0.6102, 0.2645], ["H", "2i", 0.2238, 0.6854, 0.9563], ["H", "2i", 0.2494, 0.5568, 0.8355], ["H", "2i", 0.2451, 0.3974, 0.0267], ["H", "2i", 0.3192, 0.7435, 0.8329], ["H", "2i", 0.3026, 0.5243, 0.3846], ["H", "2i", 0.3552, 0.2819, 0.0587], ["H", "2i", 0.3869, 0.3598, 0.2831], ["H", "2i", 0.3945, 0.6106, 0.2709], ["H", "2i", 0.477, 0.4756, 0.1176]], "relaxed_in": "r²SCAN+rVV10", "before_relaxation": {"source": "a measured one from the Crystallography Open Database", "space_group": "P-1", "cell": {"a": 8.465, "b": 10.539, "c": 11.313, "alpha": 99.83, "beta": 102.91, "gamma": 113.02}, "sites": [["Cu", "2i", 0.0464, 0.2111, 0.2145], ["Cu", "2i", 0.112, 0.9031, 0.5698], ["Cu", "2i", 0.2669, 0.0763, 0.3915], ["C", "2i", 0.1071, 0.4935, 0.2067], ["C", "2i", 0.2133, 0.6653, 0.8534], ["C", "2i", 0.2844, 0.5049, 0.2617], ["C", "2i", 0.3381, 0.3445, 0.1054], ["N", "2i", 0.0338, 0.6309, 0.7742], ["N", "2i", 0.0445, 0.9117, 0.392], ["N", "2i", 0.0552, 0.1888, 0.7018], ["N", "2i", 0.109, 0.8986, 0.0265], ["N", "2i", 0.1282, 0.9787, 0.1158], ["N", "2i", 0.1343, 0.2372, 0.44], ["N", "2i", 0.147, 0.0641, 0.2098], ["N", "2i", 0.147, 0.28, 0.7896], ["N", "2i", 0.1762, 0.9231, 0.754], ["N", "2i", 0.2014, 0.7083, 0.5218], ["N", "2i", 0.2233, 0.3454, 0.5274], ["N", "2i", 0.2859, 0.3644, 0.2187], ["N", "2i", 0.3045, 0.0225, 0.8333], ["N", "2i", 0.3085, 0.4487, 0.6069], ["N", "2i", 0.3429, 0.0649, 0.5705], ["N", "2i", 0.3554, 0.7422, 0.5614], ["N", "2i", 0.3624, 0.8642, 0.2973], ["N", "2i", 0.4267, 0.1149, 0.908], ["N", "2i", 0.4918, 0.2329, 0.3983], ["N", "2i", 0.4943, 0.101, 0.6377], ["H", "2i", 0.0311, 0.6034, 0.6927], ["H", "2i", 0.0839, 0.4828, 0.1167], ["H", "2i", 0.1023, 0.581, 0.2451], ["H", "2i", 0.2202, 0.6888, 0.9408], ["H", "2i", 0.2376, 0.5838, 0.834], ["H", "2i", 0.2561, 0.3529, 0.0369], ["H", "2i", 0.3013, 0.7461, 0.8381], ["H", "2i", 0.3176, 0.5344, 0.3533], ["H", "2i", 0.3337, 0.2508, 0.0834], ["H", "2i", 0.3722, 0.3623, 0.2819], ["H", "2i", 0.3726, 0.5775, 0.237], ["H", "2i", 0.459, 0.4167, 0.1212]]}}, "values": {"formation_energy_eV_per_atom": 0.219, "energy_above_hull_meV_per_atom": 400, "cohesive_energy_eV_per_atom": 4.07, "band_gap_eV": 0.86, "gap_is_direct": false, "least_direct_gap_eV": 0.87, "density_g_per_cm3": 2.19, "volume_Å3_per_atom": 10.31, "magnetic_order": "antiferromagnetic", "kind_of_order_is_decided_in_this_method": true, "net_moment_μB_per_formula_unit": 0.0, "covalent_groups_of_non_metals_per_formula_unit": {"C4H12N2": 1, "N3": 6}, "dimensions_of_bonding": 2, "is_polar": false, "nearest_neighbours_Å": {"N–H": 1.02, "C–H": 1.09, "N–N": 1.14, "Cu–N": 1.95}, "neighbours": {"Cu1 and Cu3": "6 N (4 at 1.95 to 2.06 and 2 at 2.32 to 2.55 Å) [CuN₆ octahedron, uneven bonds, angles 74 to 102°; more N from 2.87 Å]", "Cu2": "7 N (4 at 1.98 to 2.02, 1 at 2.27 and 2 at 2.76 to 2.80 Å) [3 more N at 2.89 to 2.90 Å]", "C1 and C3": "2 H at 1.09 Å (108° apart), 1 N at 1.48 Å and 1 C at 1.51 Å (N–C–C 108 to 109°)", "C2 and C4": "3 H at 1.09 to 1.10 Å and 1 N at 1.47 Å", "N1 and N12": "1 H at 1.02 Å, 2 C at 1.47 to 1.48 Å (C–N–C 112 to 113°) and 1 Cu at 2.02 to 2.04 Å", "N2": "1 N at 1.21 Å and 3 Cu (2 at 1.99 and 1 at 2.76 Å)", "N3, N5, N11, N13, N16 and N20": "2 N at 1.14 to 1.21 Å (175 to 180° apart)", "N4 and N10": "1 N at 1.15 to 1.17 Å and 1 Cu at 2.27 to 2.32 Å (N–N–Cu 118 to 139°)", "N6": "1 N at 1.20 Å and 3 Cu (1 at 1.98, 1 at 2.36 and 1 at 2.47 Å)", "N7, N9 and N15": "1 N at 1.20 to 1.21 Å and 2 Cu at 1.99 to 2.06 Å", "N8, N14 and N18": "1 N at 1.14 to 1.15 Å", "N17": "1 N at 1.15 Å and 1 Cu at 2.55 Å (N–N–Cu 107°)", "N19": "1 N at 1.18 Å and 1 Cu at 1.95 Å (N–N–Cu 132°)", "H1": "1 N at 1.02 Å, facing 1 N at 2.34 Å (N–H···N 146°)", "H2, H3, H4, H5, H6, H7, H8, H9, H11 and H12": "1 C at 1.09 to 1.10 Å", "H10": "1 N at 1.02 Å, facing 1 N at 2.15 Å (N–H···N 158°)"}, "shortest_distances_of_other_pairs_Å": {"Cu–Cu": 3.12}, "lowest_mixture_of_other_formulas": [{"formula": "C3H6N6", "space_group": "P2_1/c", "share_of_atoms": 0.513, "formation_energy_eV_per_atom": -0.23}, {"formula": "N2", "space_group": "P4_2/mnm", "share_of_atoms": 0.274, "formation_energy_eV_per_atom": -0.047, "structure_is_from": "the Materials Project"}, {"formula": "NH3", "space_group": "P2_13", "share_of_atoms": 0.137, "formation_energy_eV_per_atom": -0.365, "structure_is_from": "the Materials Project"}, {"formula": "Cu", "share_of_atoms": 0.077}], "energy_above_that_mixture_meV_per_atom": 400}, "measured": ["The calculation began from the structure of COD 4317081 (doi:10.1021/ic1016966).", "Measured: volume 11.03 Å³/atom (298 K, diffraction).", "Measured: volume 11.12 Å³/atom (296 K, diffraction)."], "notes_on_the_results": {"notes": ["DFT reaches this structure both by itself and after a learned potential has taken the relaxation's first steps. No distortion of lower symmetry was looked for, except any that an order of spins or orbitals brings, so the crystal may be unstable against one.", "The crystal's relaxation moved far from the starting structure.", "Its volume ends 7% smaller than in the measured structure from which it began. The calculation leaves out thermal and zero-point expansion.", "Through its 6 N, Cu1 shares edges with 2 Cu. Through its 7 N, Cu2 shares edges with 4 Cu. Through its 6 N, Cu3 shares edges with 3 Cu. That count leaves out C.", "The strongest bonds, judged by their lengths, form layers, and the shortest contact between those is N–H at 2.46 Å. Between atoms other than H it is N–N at 2.96 Å."]}, "run_times": {"relaxation_and_ground_state": ["The learned potential PET-MAD, first guess at the structure, which DFT may not use (78 atoms): 48 s on 4 vCPUs (Intel Xeon).", "r²SCAN+rVV10 single point, 56 runs: from 12 s (78 atoms, 18 k-points, spin-polarised, light settings) to 2.0 min (78 atoms, 64 k-points, spin-polarised) on 16 vCPUs, summing to 33 min.", "r²SCAN+rVV10 relaxation, 10 runs (spin-polarised): from 78 s (78 atoms, 60 k-points, 2 steps) to 16 min (156 atoms, 18 k-points, 15 steps) on 16 vCPUs, summing to 40 min.", "r²SCAN+rVV10 single point with band energies, 2 runs (156 atoms, 30 k-points, spin-polarised): 6.1 min (bands at 45 k-points) and 6.2 min (bands at 59 k-points) on 16 vCPUs (Intel Xeon).", "Together these used 23 vCPU-hours."]}}